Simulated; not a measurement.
{"material": "MgLa on 4H-SiC(0001)", "family": "contacts to silicon carbide", "design": {"semiconductor": "4H-SiC", "face": "(0001)", "contact": "MgLa"}, "name": "MgLa on 4H-SiC(0001)", "semiconductor": "4H-SiC", "semiconductor_face": "(0001)", "contact": "MgLa", "contact_structure": "relaxed from COD 1523871", "contact_space_group": "Pm-3m", "spin": "none, so any magnetic order is left out", "terminating_element": null, "segregated_element": null, "method": "Periodic cells of alternating semiconductor and contact, each with two interfaces and its own orientation of the contact, which takes the strain. The learned potential PET-MAD chose each cell's endings and arrangement. Our DFT code then relaxed all but the semiconductor's middle in r²SCAN (PAW, 480 eV). A barrier joins r²SCAN's Fermi level to the bulk's HSE06 band edges through the electrostatic potential in that middle, with spin–orbit coupling in the valence edge. It is the named face's, and the interface energy is the mean of that face's and the opposite one's. The interface energy is against the bulk semiconductor and the strained contact, whose strain energy is the learned potential's, at the chemical potentials given, which are in the middle of any range that is left free, and against the pure element for any added atoms. That with no reservoir has each cell at the potentials that favour it least, of those that the two crystals allow. A relaxation has settled once its forces are under 0.12 eV/Å and the next step promises under 0.03 eV, or once they are under 0.35 eV/Å and two steps have gained under 0.03 eV.", "check_against_measurements": {"summary": "This method failed its comparison with measurements on such contacts. Against 8 published barriers of cleanly laid or reacted contacts on bare 6H-SiC, it was 0.39 eV off (root mean square), and 0.18 eV too high on average. Seven more, on oxygen-covered 3C-SiC, were 0.71 eV too low. Over all 15, the difference between two contacts was 0.51 eV off, which is worse than the 0.41 eV of predicting none, and had the right sign in only 12 of 23 pairs that differ by 0.2 eV or more. Most compounds, and interface energies, are unchecked. The calculated gaps are 0.11 to 0.14 eV under the measured ones in Hara's thesis (Kyoto University). So these values are this method's, and aren't known to be a real contact's.", "properties": {}}, "notes": ["on this polar face the barrier is rough, as the potential's slope in the semiconductor's middle is followed in a straight line to the face", "every interface is clean and at 0 K; the search lets the outer 3 to 4 Å of each crystal mix, which for a reactive metal can take up most or all of the contact, as that may be only 11 Å thick", "the search is short and can miss the lowest arrangement, and the barriers have no image lowering or band bending", "the k-mesh is shifted to leave out the zone's centre, so states at a band's very edge aren't sampled; a negative barrier means that the Fermi level lies in the band, and its size is rough", "VASP supplied the band edges' small steps from the k-mesh to the true extrema, and the spin–orbit shift", "the search could add or remove outer atoms, so the element that meets the contact needn't be the one that usually ends this face"], "caution": "Some of these results are doubtful; see the notes after them.", "electron_barrier_eV": 1.31, "hole_barrier_eV": 1.83, "hse06_band_gap_eV": 3.14, "interface_energy_J_per_m2": 0.99, "interface_energy_with_no_reservoir_J_per_m2": 1.09, "values_are": "means over the cells", "cells_without_a_result": 0, "barrier_standard_error_eV": 0.19, "barrier_standard_error_is": "from the 0.27 eV by which such a contact's cells usually scatter", "chemical_potentials_against_the_elements_eV": {"Si": -0.36, "C": -0.36, "Mg": -0.13, "La": -0.13}, "cells": [{"contact_face": "(110)", "contact_strains_percent": [3.0, -5.3], "area_angstrom2": 65.5, "formula": "C73La16Mg13Si74", "electron_barrier_eV": 1.32, "hole_barrier_eV": 1.81, "interface_energy_J_per_m2": 0.92, "rough_electron_barrier_at_the_opposite_face_eV": 1.84, "k_mesh": [6, 2, 1], "largest_force_eV_per_angstrom": 0.081, "relaxation_settled": true, "thickest_mixed_layer_angstrom": 2.1, "contact_atoms": 29, "contact_atoms_over_3.6_angstrom_from_the_semiconductors": 13, "structure_from_the_learned_potential": {"lattice_angstrom": [[0.0, 5.327, 0.0], [-12.303, 0.0, 0.0], [-3.615, -0.58, 36.905]], "species": ["Mg", "Mg", "Mg", "La", "La", "La", "Si", "La", "La", "La", "La", "Mg", "Mg", "C", "C", "C", "C", "C", "C", "C", "C", "Si", "Si", "Si", "Si", "Si", "Si", "Si", "Si", "C", "C", "C", "C", "C", "C", "C", "C", "Si", "Si", "Si", "Si", "Si", "Si", "Si", "Si", "C", "C", "C", "C", "C", "C", "C", "C", "Si", "Si", "Si", "Si", "Si", "Si", "Si", "Si", "C", "C", "C", "C", "C", "C", "C", "C", "Si", "Si", "Si", "Si", "Si", "Si", "Si", "Si", "C", "C", "C", "C", "C", "C", "C", "C", "Si", "Si", "Si", "Si", "Si", "Si", "Si", "Si", "C", "C", "C", "C", "C", "C", "C", "C", "Si", "Si", "Si", "Si", "Si", "Si", "Si", "Si", "C", "C", "C", "C", "C", "C", "C", "C", "Si", "Si", "Si", "Si", "Si", "Si", "Si", "Si", "C", "C", "C", "C", "C", "C", "C", "C", "Si", "Si", "Si", "Si", "Si", "Si", "Si", "Si", "C", "C", "C", "C", "C", "C", "C", "C", "Si", "Si", "Si", "Si", "Si", "Si", "Si", "Si", "C", "Si", "Mg", "Mg", "La", "La", "La", "La", "La", "Mg", "Mg", "La", "Mg", "Mg", "Mg", "Mg", "La", "La", "La"], "cartesian_positions_angstrom": [[-7.67, 0.502, -16.297], [-11.912, 0.603, -15.798], [-3.462, 0.6, -15.799], [-9.789, 3.239, -15.495], [-5.576, 3.232, -15.474], [-1.539, 3.263, -15.262], [-7.697, 1.474, -13.967], [-1.541, 0.91, -12.724], [-10.305, 1.008, -12.508], [-5.088, 1.008, -12.503], [-7.701, 4.001, -12.457], [-3.198, 3.579, -11.976], [-12.191, 3.579, -11.977], [-12.287, 5.3, -10.485], [-3.1, 5.3, -10.485], [-1.541, 2.65, -10.46], [-10.765, 2.654, -10.419], [-4.619, 2.655, -10.415], [-6.187, 0.011, -10.374], [-9.198, 0.01, -10.376], [-7.691, 2.726, -10.292], [-12.298, 1.743, -9.815], [-3.086, 1.743, -9.813], [-1.541, 4.434, -9.807], [-4.662, 4.43, -9.785], [-10.722, 4.429, -9.788], [-9.196, 1.805, -9.762], [-6.187, 1.806, -9.758], [-7.692, 4.491, -9.649], [-1.539, 4.434, -7.909], [-0.005, 1.759, -7.906], [-3.072, 1.761, -7.905], [-4.613, 4.438, -7.882], [-10.769, 4.437, -7.884], [-9.237, 1.781, -7.855], [-6.144, 1.781, -7.852], [-7.691, 4.454, -7.789], [-12.305, 3.54, -7.272], [-3.075, 3.541, -7.272], [-1.538, 0.879, -7.266], [-10.77, 0.883, -7.252], [-4.61, 0.884, -7.25], [-9.239, 3.553, -7.222], [-6.142, 3.553, -7.221], [-7.69, 0.909, -7.213], [-12.306, 3.546, -5.366], [-1.538, 0.882, -5.363], [-9.234, 3.554, -5.334], [-10.77, 0.886, -5.352], [-6.146, 3.553, -5.333], [-7.69, 0.898, -5.328], [-3.073, 3.547, -5.366], [-4.609, 0.886, -5.351], [-10.773, 4.438, -4.728], [-12.306, 1.772, -4.732], [-7.69, 4.442, -4.722], [-9.234, 1.778, -4.721], [-4.607, 4.439, -4.727], [-6.146, 1.776, -4.721], [-1.538, 4.435, -4.736], [-3.073, 1.774, -4.732], [-10.765, 4.44, -2.836], [-12.303, 1.776, -2.836], [-7.69, 4.44, -2.836], [-9.227, 1.776, -2.836], [-4.614, 4.44, -2.836], [-6.152, 1.776, -2.836], [-1.538, 4.44, -2.836], [-3.076, 1.776, -2.836], [-9.227, 5.327, -2.205], [-10.765, 2.664, -2.205], [-6.152, 5.327, -2.205], [-7.69, 2.664, -2.205], [-3.076, 5.327, -2.205], [-4.614, 2.664, -2.205], [0.0, 0.0, -2.205], [-1.538, 2.664, -2.205], [-9.227, 5.327, -0.312], [-10.765, 2.664, -0.312], [-6.152, 5.327, -0.312], [-7.69, 2.664, -0.312], [-3.076, 5.327, -0.312], [-4.614, 2.664, -0.312], [0.0, 0.0, -0.312], [-1.538, 2.664, -0.312], [-10.765, 4.44, 0.312], [-12.303, 1.776, 0.312], [-7.69, 4.44, 0.312], [-9.227, 1.776, 0.312], [-4.614, 4.44, 0.312], [-6.152, 1.776, 0.312], [-1.538, 4.44, 0.312], [-3.076, 1.776, 0.312], [-10.765, 4.44, 2.199], [-12.303, 1.776, 2.199], [-7.69, 4.44, 2.199], [-9.227, 1.776, 2.199], [-4.614, 4.44, 2.199], [-6.152, 1.776, 2.199], [-1.538, 4.44, 2.199], [-3.076, 1.776, 2.199], [-12.303, 3.552, 2.83], [-1.538, 0.888, 2.83], [-9.227, 3.552, 2.83], [-10.765, 0.888, 2.83], [-6.152, 3.552, 2.83], [-7.69, 0.888, 2.83], [-3.076, 3.552, 2.83], [-4.614, 0.888, 2.83], [-12.294, 3.554, 4.73], [-1.532, 0.89, 4.717], [-9.226, 3.549, 4.746], [-10.759, 0.888, 4.732], [-6.161, 3.552, 4.732], [-7.693, 0.884, 4.734], [-3.076, 3.557, 4.718], [-4.618, 0.892, 4.72], [-10.758, 4.447, 5.365], [-12.298, 1.775, 5.34], [-7.695, 4.442, 5.375], [-9.223, 1.769, 5.368], [-4.62, 4.442, 5.333], [-6.158, 1.774, 5.35], [-1.532, 4.441, 5.333], [-3.074, 1.778, 5.322], [-3.071, 1.775, 7.198], [-4.621, 4.436, 7.216], [-1.53, 4.436, 7.221], [-12.298, 1.776, 7.231], [-6.161, 1.773, 7.244], [-9.222, 1.772, 7.277], [-10.761, 4.461, 7.279], [-7.699, 4.451, 7.295], [-3.078, 5.326, 7.809], [-4.608, 2.653, 7.828], [-1.54, 2.655, 7.837], [-10.764, 2.673, 7.858], [-0.017, 0.011, 7.877], [-6.139, 5.329, 7.886], [-7.687, 2.67, 7.903], [-9.228, 0.016, 7.962], [-3.081, 5.303, 9.675], [-4.59, 2.621, 9.702], [-10.768, 2.696, 9.726], [-1.545, 2.63, 9.73], [-6.108, 5.331, 9.806], [-7.684, 2.688, 9.806], [-0.058, 0.025, 9.815], [-9.241, 0.048, 9.969], [-1.625, 4.379, 10.353], [-4.541, 4.361, 10.34], [-12.282, 1.837, 10.382], [-6.119, 1.799, 10.402], [-3.076, 1.705, 10.394], [-10.867, 4.428, 10.42], [-7.61, 4.46, 10.503], [-9.251, 1.925, 10.53], [-9.428, 2.363, 12.382], [-11.288, 2.605, 12.736], [-7.254, 2.76, 12.768], [-3.14, 2.956, 12.856], [-0.786, 0.147, 12.913], [-9.39, 5.158, 12.914], [-5.257, 0.222, 12.905], [-9.339, 2.527, 15.368], [-0.964, 2.619, 15.603], [-3.1, 5.256, 15.48], [-7.208, 5.201, 15.557], [-5.168, 2.599, 15.82], [-11.273, 5.234, 15.921], [-7.145, 2.651, 18.66], [-11.256, 2.629, 18.484], [-3.173, 2.659, 18.693], [-9.055, 5.302, 18.293], [-1.246, 5.316, 18.282], [-5.144, 5.312, 18.347]]}, "structure_relaxed_in_r2scan": {"lattice_angstrom": [[0.0, 5.327, 0.0], [-12.303, 0.0, 0.0], [-3.569, -0.756, 37.0]], "species": ["Mg", "Mg", "Mg", "La", "La", "La", "Si", "La", "La", "La", "La", "Mg", "Mg", "C", "C", "C", "C", "C", "C", "C", "C", "Si", "Si", "Si", "Si", "Si", "Si", "Si", "Si", "C", "C", "C", "C", "C", "C", "C", "C", "Si", "Si", "Si", "Si", "Si", "Si", "Si", "Si", "C", "C", "C", "C", "C", "C", "C", "C", "Si", "Si", "Si", "Si", "Si", "Si", "Si", "Si", "C", "C", "C", "C", "C", "C", "C", "C", "Si", "Si", "Si", "Si", "Si", "Si", "Si", "Si", "C", "C", "C", "C", "C", "C", "C", "C", "Si", "Si", "Si", "Si", "Si", "Si", "Si", "Si", "C", "C", "C", "C", "C", "C", "C", "C", "Si", "Si", "Si", "Si", "Si", "Si", "Si", "Si", "C", "C", "C", "C", "C", "C", "C", "C", "Si", "Si", "Si", "Si", "Si", "Si", "Si", "Si", "C", "C", "C", "C", "C", "C", "C", "C", "Si", "Si", "Si", "Si", "Si", "Si", "Si", "Si", "C", "C", "C", "C", "C", "C", "C", "C", "Si", "Si", "Si", "Si", "Si", "Si", "Si", "Si", "C", "Si", "Mg", "Mg", "La", "La", "La", "La", "La", "Mg", "Mg", "La", "Mg", "Mg", "Mg", "Mg", "La", "La", "La"], "cartesian_positions_angstrom": [[-7.651, 0.617, -16.44], [-11.966, 0.783, -15.898], [-3.408, 0.784, -15.949], [-9.789, 3.353, -15.522], [-5.575, 3.349, -15.518], [-1.533, 3.482, -15.306], [-7.688, 1.49, -14.054], [-1.544, 0.896, -12.632], [-10.229, 1.05, -12.449], [-5.144, 1.049, -12.45], [-7.684, 3.994, -12.517], [-3.224, 3.58, -11.968], [-12.155, 3.58, -11.973], [-12.287, 5.295, -10.485], [-3.095, 5.295, -10.484], [-1.539, 2.628, -10.46], [-10.775, 2.643, -10.412], [-4.606, 2.642, -10.412], [-6.185, -0.003, -10.385], [-9.196, -0.003, -10.384], [-7.691, 2.706, -10.33], [-12.299, 1.736, -9.795], [-3.082, 1.736, -9.794], [-1.538, 4.415, -9.809], [-4.659, 4.42, -9.783], [-10.723, 4.42, -9.784], [-9.19, 1.797, -9.751], [-6.192, 1.797, -9.752], [-7.691, 4.466, -9.671], [-1.539, 4.425, -7.908], [-0.006, 1.752, -7.891], [-3.071, 1.751, -7.89], [-4.613, 4.43, -7.88], [-10.768, 4.43, -7.88], [-9.234, 1.774, -7.853], [-6.147, 1.774, -7.854], [-7.69, 4.445, -7.807], [-12.304, 3.535, -7.268], [-3.076, 3.534, -7.268], [-1.538, 0.87, -7.258], [-10.769, 0.876, -7.248], [-4.612, 0.876, -7.248], [-9.235, 3.548, -7.226], [-6.146, 3.548, -7.227], [-7.69, 0.895, -7.218], [-12.306, 3.542, -5.362], [-1.538, 0.876, -5.356], [-9.232, 3.55, -5.335], [-10.769, 0.882, -5.348], [-6.147, 3.549, -5.335], [-7.69, 0.892, -5.33], [-3.073, 3.542, -5.362], [-4.611, 0.882, -5.348], [-10.771, 4.435, -4.727], [-12.306, 1.769, -4.731], [-7.69, 4.439, -4.723], [-9.232, 1.774, -4.721], [-4.608, 4.435, -4.727], [-6.148, 1.774, -4.721], [-1.538, 4.43, -4.732], [-3.074, 1.768, -4.731], [-10.765, 4.44, -2.836], [-12.303, 1.776, -2.836], [-7.69, 4.44, -2.836], [-9.227, 1.776, -2.836], [-4.614, 4.44, -2.836], [-6.152, 1.776, -2.836], [-1.538, 4.44, -2.836], [-3.076, 1.776, -2.836], [-9.227, 5.327, -2.205], [-10.765, 2.664, -2.205], [-6.152, 5.327, -2.205], [-7.69, 2.664, -2.205], [-3.076, 5.327, -2.205], [-4.614, 2.664, -2.205], [0.0, 0.0, -2.205], [-1.538, 2.664, -2.205], [-9.227, 5.327, -0.312], [-10.765, 2.664, -0.312], [-6.152, 5.327, -0.312], [-7.69, 2.664, -0.312], [-3.076, 5.327, -0.312], [-4.614, 2.664, -0.312], [0.0, 0.0, -0.312], [-1.538, 2.664, -0.312], [-10.765, 4.44, 0.312], [-12.303, 1.776, 0.312], [-7.69, 4.44, 0.312], [-9.227, 1.776, 0.312], [-4.614, 4.44, 0.312], [-6.152, 1.776, 0.312], [-1.538, 4.44, 0.312], [-3.076, 1.776, 0.312], [-10.765, 4.44, 2.199], [-12.303, 1.776, 2.199], [-7.69, 4.44, 2.199], [-9.227, 1.776, 2.199], [-4.614, 4.44, 2.199], [-6.152, 1.776, 2.199], [-1.538, 4.44, 2.199], [-3.076, 1.776, 2.199], [-12.303, 3.552, 2.83], [-1.538, 0.888, 2.83], [-9.227, 3.552, 2.83], [-10.765, 0.888, 2.83], [-6.152, 3.552, 2.83], [-7.69, 0.888, 2.83], [-3.076, 3.552, 2.83], [-4.614, 0.888, 2.83], [-12.3, 3.551, 4.731], [-1.539, 0.887, 4.718], [-9.234, 3.55, 4.745], [-10.766, 0.888, 4.729], [-6.168, 3.553, 4.729], [-7.699, 0.885, 4.728], [-3.079, 3.555, 4.717], [-4.623, 0.889, 4.718], [-10.768, 4.449, 5.369], [-12.306, 1.772, 5.346], [-7.702, 4.446, 5.372], [-9.232, 1.77, 5.366], [-4.626, 4.439, 5.332], [-6.164, 1.774, 5.345], [-1.537, 4.439, 5.34], [-3.08, 1.776, 5.326], [-3.08, 1.771, 7.199], [-4.63, 4.433, 7.209], [-1.542, 4.434, 7.227], [-12.31, 1.772, 7.235], [-6.171, 1.774, 7.231], [-9.235, 1.772, 7.269], [-10.774, 4.458, 7.283], [-7.706, 4.454, 7.286], [-3.091, 5.322, 7.816], [-4.619, 2.647, 7.822], [-1.55, 2.651, 7.845], [-10.777, 2.671, 7.862], [-0.031, 0.007, 7.893], [-6.144, 5.332, 7.88], [-7.7, 2.671, 7.889], [-9.239, 0.015, 7.962], [-3.104, 5.291, 9.678], [-4.615, 2.601, 9.692], [-10.786, 2.695, 9.73], [-1.559, 2.619, 9.736], [-6.121, 5.324, 9.796], [-7.706, 2.69, 9.777], [-0.072, 0.013, 9.835], [-9.253, 0.054, 9.963], [-1.659, 4.362, 10.396], [-4.569, 4.332, 10.327], [-12.298, 1.827, 10.385], [-6.162, 1.797, 10.393], [-3.095, 1.698, 10.407], [-10.867, 4.432, 10.44], [-7.625, 4.456, 10.488], [-9.261, 1.936, 10.517], [-9.403, 2.39, 12.366], [-11.244, 2.62, 12.789], [-7.196, 2.794, 12.751], [-3.038, 3.01, 12.797], [-0.692, 0.134, 12.897], [-9.342, 5.171, 12.905], [-5.136, 0.309, 12.809], [-9.294, 2.531, 15.257], [-0.89, 2.645, 15.591], [-3.045, 5.258, 15.442], [-7.116, 5.202, 15.495], [-5.116, 2.58, 15.811], [-11.237, 5.262, 15.919], [-7.054, 2.654, 18.707], [-11.232, 2.639, 18.521], [-3.149, 2.658, 18.752], [-9.012, 5.312, 18.197], [-1.226, 5.323, 18.277], [-5.039, 5.328, 18.25]]}}, {"contact_face": "(100)", "contact_strains_percent": [-1.6, -5.3], "area_angstrom2": 73.7, "formula": "C81La20Mg15Si82", "electron_barrier_eV": 1.29, "hole_barrier_eV": 1.84, "interface_energy_J_per_m2": 1.05, "rough_electron_barrier_at_the_opposite_face_eV": 1.75, "k_mesh": [6, 2, 1], "largest_force_eV_per_angstrom": 0.109, "relaxation_settled": true, "thickest_mixed_layer_angstrom": 0.0, "contact_atoms": 35, "contact_atoms_over_3.6_angstrom_from_the_semiconductors": 24, "structure_from_the_learned_potential": {"lattice_angstrom": [[0.0, 5.327, 0.0], [-13.841, -2.664, 0.0], [2.057, 1.757, 38.379]], "species": ["Mg", "Mg", "Mg", "Mg", "Mg", "La", "La", "La", "La", "La", "C", "C", "C", "C", "C", "C", "C", "C", "C", "Si", "Si", "Si", "Si", "Si", "Si", "Si", "Si", "Si", "C", "C", "C", "C", "C", "C", "C", "C", "C", "Si", "Si", "Si", "Si", "Si", "Si", "Si", "Si", "Si", "C", "C", "C", "C", "C", "C", "C", "C", "C", "Si", "Si", "Si", "Si", "Si", "Si", "Si", "Si", "Si", "C", "C", "C", "C", "C", "C", "C", "C", "C", "Si", "Si", "Si", "Si", "Si", "Si", "Si", "Si", "Si", "C", "C", "C", "C", "C", "C", "C", "C", "C", "Si", "Si", "Si", "Si", "Si", "Si", "Si", "Si", "Si", "C", "C", "C", "C", "C", "C", "C", "C", "C", "Si", "Si", "Si", "Si", "Si", "Si", "Si", "Si", "Si", "C", "C", "C", "C", "C", "C", "C", "C", "C", "Si", "Si", "Si", "Si", "Si", "Si", "Si", "Si", "Si", "C", "C", "C", "C", "C", "C", "C", "C", "C", "Si", "Si", "Si", "Si", "Si", "Si", "Si", "Si", "Si", "C", "C", "C", "C", "C", "C", "C", "C", "C", "Si", "Si", "Si", "Si", "Si", "Si", "Si", "Si", "Si", "Si", "La", "La", "La", "La", "La", "Mg", "Mg", "Mg", "Mg", "Mg", "La", "La", "La", "La", "La", "Mg", "Mg", "Mg", "Mg", "Mg", "La", "La", "La", "La", "La"], "cartesian_positions_angstrom": [[-1.597, 3.729, -14.777], [-7.071, 3.725, -14.764], [-9.936, 1.105, -14.764], [-4.368, 1.174, -14.761], [-12.612, -1.518, -14.751], [-4.309, 3.872, -12.501], [-12.704, 1.198, -12.496], [-9.759, -1.586, -12.405], [-7.223, 1.06, -12.407], [-1.566, 1.022, -12.349], [-13.843, 2.647, -10.439], [-3.085, -0.013, -10.437], [-7.718, 2.638, -10.442], [-9.206, -0.025, -10.438], [-1.538, 2.642, -10.436], [-6.118, -0.002, -10.406], [-10.808, 2.665, -10.399], [-12.286, 0.027, -10.352], [-4.633, 2.695, -10.348], [-7.666, -0.923, -9.825], [-9.258, 1.743, -9.825], [-1.542, 4.404, -9.819], [-13.809, -0.895, -9.804], [-3.112, 1.773, -9.8], [-6.135, 1.797, -9.758], [-10.786, -0.865, -9.748], [-12.304, 1.814, -9.705], [-4.617, -0.847, -9.702], [-1.541, 4.433, -7.896], [-7.685, -0.895, -7.897], [-9.233, 1.77, -7.897], [-13.844, -0.893, -7.887], [-3.075, 1.771, -7.885], [-6.162, 1.775, -7.864], [-10.758, -0.889, -7.858], [-12.31, 1.78, -7.83], [-4.61, -0.882, -7.829], [-1.538, 0.878, -7.265], [-7.7, 0.878, -7.262], [-9.218, 3.542, -7.26], [-0.012, 3.545, -7.248], [-3.066, 3.545, -7.246], [-6.159, 3.552, -7.239], [-10.759, 0.89, -7.238], [-12.307, -1.767, -7.233], [-4.614, 0.898, -7.233], [-1.538, 0.885, -5.358], [-12.304, -1.773, -5.341], [-13.845, 0.885, -5.349], [-9.225, -1.779, -5.355], [-10.764, 0.888, -5.344], [-6.153, 3.551, -5.344], [-7.692, 0.884, -5.356], [-3.072, 3.549, -5.348], [-4.613, 0.892, -5.341], [-13.844, -0.889, -4.728], [-10.762, -0.889, -4.729], [-12.305, 1.774, -4.729], [-7.691, -0.889, -4.73], [-9.226, 1.775, -4.73], [-4.612, 4.438, -4.729], [-6.155, 1.774, -4.729], [-1.538, 4.439, -4.729], [-3.073, 1.774, -4.728], [-13.841, -0.888, -2.836], [-10.765, -0.888, -2.836], [-12.303, 1.776, -2.836], [-7.69, -0.888, -2.836], [-9.227, 1.776, -2.836], [-4.614, 4.44, -2.836], [-6.152, 1.776, -2.836], [-1.538, 4.44, -2.836], [-3.076, 1.776, -2.836], [-12.303, 0.0, -2.205], [-9.227, 0.0, -2.205], [-10.765, 2.664, -2.205], [-6.152, 0.0, -2.205], [-7.69, 2.664, -2.205], [-3.076, 0.0, -2.205], [-4.614, 2.664, -2.205], [0.0, 0.0, -2.205], [-1.538, 2.664, -2.205], [-12.303, 0.0, -0.312], [-9.227, 0.0, -0.312], [-10.765, 2.664, -0.312], [-6.152, 0.0, -0.312], [-7.69, 2.664, -0.312], [-3.076, 0.0, -0.312], [-4.614, 2.664, -0.312], [0.0, 0.0, -0.312], [-1.538, 2.664, -0.312], [-13.841, -0.888, 0.312], [-10.765, -0.888, 0.312], [-12.303, 1.776, 0.312], [-7.69, -0.888, 0.312], [-9.227, 1.776, 0.312], [-4.614, 4.44, 0.312], [-6.152, 1.776, 0.312], [-1.538, 4.44, 0.312], [-3.076, 1.776, 0.312], [-13.841, -0.888, 2.199], [-10.765, -0.888, 2.199], [-12.303, 1.776, 2.199], [-7.69, -0.888, 2.199], [-9.227, 1.776, 2.199], [-4.614, 4.44, 2.199], [-6.152, 1.776, 2.199], [-1.538, 4.44, 2.199], [-3.076, 1.776, 2.199], [-1.538, 0.888, 2.83], [-12.303, -1.776, 2.83], [-13.841, 0.888, 2.83], [-9.227, -1.776, 2.83], [-10.765, 0.888, 2.83], [-6.152, 3.552, 2.83], [-7.69, 0.888, 2.83], [-3.076, 3.552, 2.83], [-4.614, 0.888, 2.83], [-1.538, 0.893, 4.73], [-12.3, -1.777, 4.734], [-13.838, 0.894, 4.73], [-9.231, -1.772, 4.732], [-10.769, 0.882, 4.729], [-6.148, 3.556, 4.731], [-7.69, 0.897, 4.724], [-3.076, 3.55, 4.732], [-4.609, 0.882, 4.727], [-13.837, -0.882, 5.345], [-10.77, -0.89, 5.364], [-12.298, 1.774, 5.358], [-7.69, -0.876, 5.332], [-9.24, 1.775, 5.337], [-4.607, 4.437, 5.359], [-6.14, 1.775, 5.333], [-1.54, 4.444, 5.344], [-3.079, 1.774, 5.356], [-7.689, -0.869, 7.222], [-6.135, 1.774, 7.224], [-1.54, 4.443, 7.231], [-13.836, -0.882, 7.232], [-9.246, 1.775, 7.231], [-12.287, 1.773, 7.262], [-3.089, 1.771, 7.26], [-4.603, 4.438, 7.273], [-10.77, -0.886, 7.281], [-7.69, 2.662, 7.764], [-13.837, 2.663, 7.839], [-1.541, 2.663, 7.842], [-6.142, 0.004, 7.858], [-9.231, 0.006, 7.87], [-4.617, 2.667, 7.903], [-3.058, 0.0, 7.905], [-12.317, 0.002, 7.91], [-10.765, 2.672, 7.913], [-7.694, 2.646, 9.603], [-13.825, 2.65, 9.702], [-1.559, 2.649, 9.71], [-6.147, -0.006, 9.781], [-9.217, 0.003, 9.812], [-3.038, 0.002, 9.837], [-12.338, 0.002, 9.844], [-4.652, 2.679, 9.86], [-10.741, 2.692, 9.878], [-7.677, -0.96, 10.281], [-6.231, 1.78, 10.352], [-9.161, 1.798, 10.37], [-0.079, 1.711, 10.393], [-1.454, 4.381, 10.392], [-3.069, 1.807, 10.441], [-12.328, 1.807, 10.45], [-4.588, -0.836, 10.496], [-10.778, -0.82, 10.526], [-7.718, 2.935, 12.29], [-2.39, 0.229, 12.983], [-13.132, 0.257, 13.006], [-4.844, 2.726, 13.026], [-10.701, 2.711, 13.034], [-8.055, 0.233, 13.148], [-7.753, 2.903, 15.219], [-2.136, 2.892, 15.245], [-13.429, -2.433, 15.285], [-5.201, 0.122, 15.265], [-10.599, 0.114, 15.369], [-13.347, 0.215, 17.406], [-10.581, 2.815, 17.384], [-5.007, 2.818, 17.374], [-2.362, 0.23, 17.338], [-7.838, 0.22, 17.415], [-13.398, -2.461, 19.454], [-10.592, 0.174, 19.451], [-5.088, 0.154, 19.465], [-2.256, 2.9, 19.451], [-7.8, 2.884, 19.499], [-13.349, 0.193, 21.584], [-10.613, 2.865, 21.512], [-5.05, 2.829, 21.552], [-2.302, 0.238, 21.511], [-7.827, 0.21, 21.572]]}, "structure_relaxed_in_r2scan": {"lattice_angstrom": [[0.0, 5.327, 0.0], [-13.841, -2.664, 0.0], [2.055, 1.741, 38.417]], "species": ["Mg", "Mg", "Mg", "Mg", "Mg", "La", "La", "La", "La", "La", "C", "C", "C", "C", "C", "C", "C", "C", "C", "Si", "Si", "Si", "Si", "Si", "Si", "Si", "Si", "Si", "C", "C", "C", "C", "C", "C", "C", "C", "C", "Si", "Si", "Si", "Si", "Si", "Si", "Si", "Si", "Si", "C", "C", "C", "C", "C", "C", "C", "C", "C", "Si", "Si", "Si", "Si", "Si", "Si", "Si", "Si", "Si", "C", "C", "C", "C", "C", "C", "C", "C", "C", "Si", "Si", "Si", "Si", "Si", "Si", "Si", "Si", "Si", "C", "C", "C", "C", "C", "C", "C", "C", "C", "Si", "Si", "Si", "Si", "Si", "Si", "Si", "Si", "Si", "C", "C", "C", "C", "C", "C", "C", "C", "C", "Si", "Si", "Si", "Si", "Si", "Si", "Si", "Si", "Si", "C", "C", "C", "C", "C", "C", "C", "C", "C", "Si", "Si", "Si", "Si", "Si", "Si", "Si", "Si", "Si", "C", "C", "C", "C", "C", "C", "C", "C", "C", "Si", "Si", "Si", "Si", "Si", "Si", "Si", "Si", "Si", "C", "C", "C", "C", "C", "C", "C", "C", "C", "Si", "Si", "Si", "Si", "Si", "Si", "Si", "Si", "Si", "Si", "La", "La", "La", "La", "La", "Mg", "Mg", "Mg", "Mg", "Mg", "La", "La", "La", "La", "La", "Mg", "Mg", "Mg", "Mg", "Mg", "La", "La", "La", "La", "La"], "cartesian_positions_angstrom": [[-1.58, 3.756, -14.83], [-7.068, 3.729, -14.832], [-9.924, 1.098, -14.828], [-4.37, 1.159, -14.809], [-12.628, -1.525, -14.812], [-4.295, 3.893, -12.479], [-12.719, 1.211, -12.468], [-9.741, -1.588, -12.357], [-7.253, 1.057, -12.348], [-1.567, 1.029, -12.294], [-13.836, 2.649, -10.449], [-3.089, -0.013, -10.448], [-7.72, 2.651, -10.446], [-9.199, -0.014, -10.443], [-1.535, 2.657, -10.443], [-6.114, -0.002, -10.411], [-10.805, 2.664, -10.403], [-12.276, 0.027, -10.365], [-4.637, 2.695, -10.364], [-7.664, -0.916, -9.804], [-9.256, 1.75, -9.804], [-1.54, 4.41, -9.809], [-13.8, -0.888, -9.798], [-3.118, 1.78, -9.795], [-6.128, 1.804, -9.753], [-10.787, -0.858, -9.742], [-12.297, 1.813, -9.699], [-4.62, -0.85, -9.696], [-1.539, 4.437, -7.893], [-7.685, -0.894, -7.887], [-9.233, 1.768, -7.887], [-13.842, -0.892, -7.886], [-3.075, 1.774, -7.886], [-6.161, 1.777, -7.866], [-10.755, -0.887, -7.86], [-12.311, 1.782, -7.836], [-4.609, -0.882, -7.834], [-1.538, 0.883, -7.261], [-7.697, 0.881, -7.255], [-9.219, 3.543, -7.253], [-0.012, 3.547, -7.248], [-3.065, 3.548, -7.247], [-6.158, 3.553, -7.237], [-10.761, 0.89, -7.235], [-12.305, -1.766, -7.235], [-4.613, 0.898, -7.235], [-1.538, 0.885, -5.355], [-12.305, -1.773, -5.342], [-13.846, 0.885, -5.35], [-9.226, -1.779, -5.351], [-10.765, 0.888, -5.342], [-6.152, 3.552, -5.343], [-7.691, 0.884, -5.351], [-3.072, 3.549, -5.35], [-4.613, 0.891, -5.342], [-13.845, -0.888, -4.726], [-10.763, -0.889, -4.726], [-12.307, 1.774, -4.727], [-7.691, -0.889, -4.726], [-9.226, 1.775, -4.726], [-4.611, 4.438, -4.728], [-6.154, 1.775, -4.726], [-1.538, 4.44, -4.727], [-3.072, 1.776, -4.727], [-13.841, -0.888, -2.836], [-10.765, -0.888, -2.836], [-12.303, 1.776, -2.836], [-7.69, -0.888, -2.836], [-9.227, 1.776, -2.836], [-4.614, 4.44, -2.836], [-6.152, 1.776, -2.836], [-1.538, 4.44, -2.836], [-3.076, 1.776, -2.836], [-12.303, 0.0, -2.205], [-9.227, 0.0, -2.205], [-10.765, 2.664, -2.205], [-6.152, 0.0, -2.205], [-7.69, 2.664, -2.205], [-3.076, 0.0, -2.205], [-4.614, 2.664, -2.205], [0.0, 0.0, -2.205], [-1.538, 2.664, -2.205], [-12.303, 0.0, -0.312], [-9.227, 0.0, -0.312], [-10.765, 2.664, -0.312], [-6.152, 0.0, -0.312], [-7.69, 2.664, -0.312], [-3.076, 0.0, -0.312], [-4.614, 2.664, -0.312], [0.0, 0.0, -0.312], [-1.538, 2.664, -0.312], [-13.841, -0.888, 0.312], [-10.765, -0.888, 0.312], [-12.303, 1.776, 0.312], [-7.69, -0.888, 0.312], [-9.227, 1.776, 0.312], [-4.614, 4.44, 0.312], [-6.152, 1.776, 0.312], [-1.538, 4.44, 0.312], [-3.076, 1.776, 0.312], [-13.841, -0.888, 2.199], [-10.765, -0.888, 2.199], [-12.303, 1.776, 2.199], [-7.69, -0.888, 2.199], [-9.227, 1.776, 2.199], [-4.614, 4.44, 2.199], [-6.152, 1.776, 2.199], [-1.538, 4.44, 2.199], [-3.076, 1.776, 2.199], [-1.538, 0.888, 2.83], [-12.303, -1.776, 2.83], [-13.841, 0.888, 2.83], [-9.227, -1.776, 2.83], [-10.765, 0.888, 2.83], [-6.152, 3.552, 2.83], [-7.69, 0.888, 2.83], [-3.076, 3.552, 2.83], [-4.614, 0.888, 2.83], [-1.541, 0.894, 4.728], [-12.302, -1.777, 4.73], [-13.839, 0.894, 4.728], [-9.231, -1.77, 4.73], [-10.769, 0.883, 4.723], [-6.148, 3.557, 4.731], [-7.69, 0.896, 4.723], [-3.078, 3.55, 4.729], [-4.611, 0.884, 4.724], [-13.838, -0.882, 5.346], [-10.772, -0.887, 5.362], [-12.296, 1.775, 5.356], [-7.689, -0.876, 5.336], [-9.241, 1.776, 5.337], [-4.606, 4.44, 5.362], [-6.141, 1.776, 5.337], [-1.542, 4.445, 5.346], [-3.083, 1.774, 5.357], [-7.688, -0.87, 7.221], [-6.138, 1.777, 7.225], [-1.541, 4.444, 7.226], [-13.838, -0.883, 7.226], [-9.244, 1.777, 7.225], [-12.285, 1.774, 7.255], [-3.094, 1.773, 7.256], [-4.6, 4.445, 7.274], [-10.777, -0.882, 7.274], [-7.692, 2.664, 7.776], [-13.835, 2.66, 7.836], [-1.544, 2.661, 7.84], [-6.143, 0.006, 7.869], [-9.232, 0.008, 7.865], [-4.62, 2.675, 7.904], [-3.052, 0.005, 7.918], [-12.326, 0.005, 7.914], [-10.761, 2.676, 7.909], [-7.699, 2.659, 9.611], [-13.814, 2.632, 9.69], [-1.563, 2.635, 9.697], [-6.15, 0.009, 9.794], [-9.22, 0.012, 9.783], [-3.027, 0.005, 9.847], [-12.346, 0.002, 9.844], [-4.654, 2.693, 9.849], [-10.733, 2.695, 9.86], [-7.685, -0.94, 10.308], [-6.229, 1.795, 10.366], [-9.166, 1.792, 10.378], [-0.103, 1.675, 10.403], [-1.429, 4.348, 10.408], [-3.077, 1.826, 10.453], [-12.31, 1.814, 10.451], [-4.581, -0.825, 10.521], [-10.779, -0.814, 10.51], [-7.657, 2.949, 12.278], [-2.402, 0.217, 12.851], [-13.131, 0.275, 12.875], [-4.839, 2.709, 13.02], [-10.648, 2.751, 12.995], [-8.133, 0.184, 13.19], [-7.7, 2.871, 15.219], [-2.134, 2.862, 15.289], [-13.402, -2.452, 15.34], [-5.201, 0.086, 15.259], [-10.697, 0.134, 15.379], [-13.372, 0.201, 17.452], [-10.517, 2.835, 17.387], [-5.009, 2.796, 17.403], [-2.38, 0.192, 17.37], [-7.853, 0.199, 17.42], [-13.376, -2.474, 19.445], [-10.616, 0.187, 19.46], [-5.095, 0.14, 19.483], [-2.267, 2.882, 19.456], [-7.783, 2.861, 19.493], [-13.364, 0.181, 21.57], [-10.605, 2.863, 21.481], [-5.046, 2.811, 21.54], [-2.28, 0.218, 21.481], [-7.84, 0.185, 21.546]]}}], "notes_on_the_results": {"notes": ["in 1 of its 2 cells the two crystals have mixed, so the interface isn't abrupt: the barrier there is that of the mixed layer found, and not of the contact's own crystal and face, and the interface energy includes the heat of that reaction, as far as this thin cell and short search let it go", "the search could add or remove atoms at the chemical potentials given, as if from a reservoir, and the interface energy includes what that gained; had the two crystals been their only source, with pure elements left over, the same cells would give 1.09 J/m², or less if those elements reacted in turn"]}, "run_times": ["structure search with the learned potential PET-MAD, 3 runs (61 to 198 atoms): 389 to 933 s each on 16 vCPUs (AMD EPYC).", "r²SCAN relaxation in our DFT code, 2 runs (176 to 198 atoms): 234 to 325 s each on 16 vCPUs (Intel Xeon).", "r²SCAN single point in our DFT code (176 atoms): 572 s on 16 vCPUs (Intel Xeon).", "r²SCAN single point in our DFT code (198 atoms): 127 s on 16 vCPUs (AMD EPYC)."]}